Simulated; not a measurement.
{"formula": "C6H16GeI2P2", "space_group": "P-1", "property": "spin–orbit splittings at the band edges", "method": {"name": "r²SCAN with spin–orbit coupling", "program": "dft", "known_error": "In our tests on 11 semiconductors with no atom heavier than tellurium, r²SCAN's split-off energies were typically 5% under the measured ones (in Carrier and Wei, arXiv:cond-mat/0403409), while its gaps are usually too narrow, and its spin splittings have had only one test against measurement (Sakano et al., arXiv:1205.3005)."}, "notes": ["The bands, and so the gap, were made self-consistent with spin–orbit coupling, with no atom moved.", "The crystal has an inversion, which with time reversal keeps every level twofold, so no band's spins are split.", "Coordinates of k are in the reciprocal axes of the conventional cell.", "The remaining notes are on the crystal's structure and ground state.", "In a crystal of molecules, the gap in r²SCAN+rVV10 was typically 35 to 45% narrower than by G₀W₀ in our tests."], "values": {"r²SCAN_gap_without_the_coupling_eV": 3.02, "r²SCAN_gap_with_the_coupling_eV": 2.94, "valence_top_at": "zone-boundary point k = (0, 0, 0.5)", "conduction_bottom_at": "zone-boundary point k = (0, 0, 0.5)", "valence_spin_splitting_meV": 0, "valence_spin_splitting_coefficient_α_eV_Å": 0, "conduction_spin_splitting_meV": 0, "conduction_spin_splitting_coefficient_α_eV_Å": 0}, "structure": {"cell": {"a": 7.548, "b": 7.656, "c": 12.426, "alpha": 74.79, "beta": 81.24, "gamma": 73.4}, "sites": [["Ge", "2i", 0.1971, 0.2819, 0.1698], ["C", "2i", 0.0095, 0.8992, 0.3019], ["C", "2i", 0.1124, 0.9382, 0.6498], ["C", "2i", 0.241, 0.5386, 0.6745], ["C", "2i", 0.2872, 0.7047, 0.8469], ["C", "2i", 0.3381, 0.782, 0.1561], ["C", "2i", 0.3789, 0.8408, 0.3674], ["P", "2i", 0.1239, 0.7149, 0.7514], ["P", "2i", 0.2389, 0.9375, 0.2491], ["H", "2i", 0.0259, 0.7657, 0.3642], ["H", "2i", 0.0509, 0.1147, 0.7692], ["H", "2i", 0.0557, 0.9279, 0.5765], ["H", "2i", 0.1568, 0.5418, 0.6098], ["H", "2i", 0.2532, 0.9546, 0.624], ["H", "2i", 0.2428, 0.828, 0.8825], ["H", "2i", 0.2652, 0.4015, 0.7324], ["H", "2i", 0.2489, 0.8145, 0.0886], ["H", "2i", 0.2953, 0.5797, 0.9148], ["H", "2i", 0.3227, 0.9159, 0.4333], ["H", "2i", 0.3481, 0.6383, 0.2045], ["H", "2i", 0.3737, 0.5671, 0.6371], ["H", "2i", 0.382, 0.6925, 0.3979], ["H", "2i", 0.4226, 0.6995, 0.7996], ["H", "2i", 0.4757, 0.7985, 0.121], ["H", "2i", 0.4802, 0.1447, 0.6581], ["I", "2i", 0.1262, 0.2264, 0.9613], ["I", "2i", 0.2558, 0.3225, 0.4018]], "relaxed_in": "r²SCAN+rVV10", "starting_structure": "a measured one from the Crystallography Open Database"}, "ground_state": {"method": "r²SCAN+rVV10", "program": "dft", "energy_above_hull_meV_per_atom": 24, "magnetic_order": "none"}, "notes_on_the_results": {"notes": ["Without the coupling, neither edge is a threefold level that lies clear of the other bands, so no split-off energy is given."]}, "run_times": {"this_property": ["r²SCAN single point, 2 runs (54 atoms): 13 s (18 k-points) and 21 s (75 k-points) on 16 vCPUs (Intel Xeon).", "r²SCAN single point with band energies, 2 runs (54 atoms, 18 k-points): 28 s (bands at 96 k-points) and 29 s (bands at 38 k-points) on 16 vCPUs (Intel Xeon).", "r²SCAN+SOC single point with band energies (54 atoms, 18 k-points, with a search for the band edges over many further k-points): 38 s on 16 vCPUs (Intel Xeon).", "Together these used 34 vCPU-minutes."]}}